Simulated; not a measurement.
{"material": "an amorphous solid of 47.7% Li₂O, 52.3% B₂O₃ by moles", "nominal_atomic_percent": {"B": 25.85, "Li": 23.58, "O": 50.57}, "how_its_cells_were_made": "The learned potential PET-MAD-S 1.6 cooled 6 melts of about 101 atoms (starting temperature 1800 to 2400 K) at 49 to 65 K/ps, with its pressure corrected to DFT's, to 45% of their starting temperature, and then to 300 K in a few ps. VASP, in r²SCAN+rVV10 without spin, then relaxed each glass's atoms and volume at 0 K. Springs kept the hot anions from pairing. So fast a quench leaves more disorder than a real glass has, and the composition may really crystallise or unmix.", "caution": "Some of these results are doubtful; see the notes after them.", "cell": "Number 3 of 6. One cell's values scatter about the glass's.", "atoms_in_the_cell": {"B": 26, "Li": 24, "O": 51}, "structure": {"method": "A learned potential's quench, last relaxed in r²SCAN+rVV10 by our DFT code.", "cubic_cell_side_angstrom": 10.024, "positions_angstrom": {"B": [[4.46, 4.35, 0.5], [9.51, 7.36, 5.61], [0.95, 2.56, 7.04], [0.88, 7.82, 1.39], [6.5, 7.97, 0.54], [7.88, 5.9, 2.48], [4.38, 5.46, 8.34], [4.21, 5.43, 4.44], [4.49, 9.8, 8.24], [2.11, 6.75, 4.33], [9.52, 9.62, 6.53], [3.48, 0.61, 4.0], [6.97, 0.09, 1.52], [7.89, 1.58, 3.31], [4.47, 7.87, 7.79], [1.09, 6.13, 9.65], [4.26, 2.92, 4.57], [10.01, 6.43, 3.31], [9.96, 0.94, 4.43], [7.46, 3.57, 1.96], [0.09, 7.58, 7.9], [1.91, 2.66, 1.5], [7.96, 6.63, 8.99], [7.58, 5.34, 6.99], [5.52, 6.23, 6.31], [8.52, 1.62, 7.75]], "Li": [[1.97, 0.06, 6.66], [6.1, 3.25, 7.12], [2.39, 5.28, 2.09], [5.58, 6.31, 2.1], [1.57, 3.93, 4.29], [8.59, 8.59, 3.02], [1.58, 9.32, 4.08], [1.77, 8.89, 8.95], [3.82, 6.96, 0.49], [3.79, 1.64, 6.63], [7.24, 6.93, 4.68], [5.91, 1.91, 9.71], [9.19, 9.14, 9.84], [9.09, 3.23, 5.76], [5.12, 2.16, 2.16], [6.69, 0.24, 7.77], [3.11, 2.26, 9.01], [6.55, 3.93, 4.73], [9.92, 4.3, 1.18], [8.46, 3.58, 9.17], [3.59, 8.38, 5.29], [4.49, 9.51, 1.69], [0.58, 5.03, 7.43], [1.65, 0.27, 1.84]], "O": [[5.29, 7.97, 1.08], [8.0, 5.38, 8.33], [7.83, 0.39, 2.61], [9.65, 2.41, 7.69], [3.86, 1.96, 3.65], [7.38, 2.07, 8.34], [6.99, 4.85, 2.28], [5.85, 0.71, 1.29], [1.3, 5.84, 3.65], [7.65, 4.23, 6.26], [5.05, 5.15, 7.2], [5.17, 3.26, 0.75], [8.31, 3.26, 1.01], [1.73, 7.78, 5.04], [3.49, 6.55, 4.13], [7.34, 7.09, 2.8], [9.24, 6.59, 4.51], [4.16, 6.78, 8.68], [1.49, 6.62, 0.93], [5.11, 2.74, 5.56], [5.52, 8.86, 8.27], [3.22, 9.77, 2.99], [0.36, 8.98, 7.55], [7.44, 9.04, 0.74], [1.46, 3.59, 2.21], [2.03, 1.9, 7.48], [2.32, 1.75, 0.73], [0.9, 3.54, 6.08], [6.95, 6.84, 9.88], [8.91, 7.57, 8.81], [8.45, 0.35, 7.19], [9.23, 5.59, 2.43], [3.35, 0.28, 5.3], [7.07, 2.66, 3.02], [0.24, 7.75, 2.62], [1.24, 7.08, 8.64], [6.93, 6.51, 6.56], [4.62, 1.09, 8.36], [8.73, 1.7, 4.39], [3.39, 8.99, 7.91], [4.11, 5.34, 1.36], [4.72, 7.42, 6.45], [9.89, 6.73, 6.76], [3.66, 4.19, 4.28], [5.49, 5.64, 4.9], [8.98, 8.63, 5.6], [0.91, 8.95, 0.68], [0.61, 4.92, 9.48], [3.98, 4.43, 9.14], [0.33, 0.5, 5.69], [0.62, 0.74, 3.34]]}}, "density": {"method": "The volume that VASP's r²SCAN+rVV10 gave after the learned potential's quench.", "known_error": "It was 4% from the measured density (root mean square) in 45 oxide glasses and dense films.", "g_per_cm3": 2.08}, "thermal_conductivity": {"method": "Calculated by the harmonic theory of Allen and Feldman, in r²SCAN+rVV10 without spin, by our plane-wave PAW DFT code. That relaxed the cell's atoms again at its volume, to 0.003 eV/Å, and found its force constants by perturbation theory, at 500 eV and Γ. They were interpolated to 4×4×4 wavevectors, with the long-ranged forces of the Born charges. A mode's diffusivity sums its couplings to the others by the heat flux, and we gave that sum's delta function a Gaussian's standard deviation of 1.6 meV, which is four spacings of the lower half of the modes. The modes have Bose–Einstein statistics, and the structure is frozen at every temperature. Anharmonicity, the long free paths of sound waves, any electrons' heat and a film's interfaces are left out.", "known_error": "It usually reads low, and it failed its check on films. For about 55 bulk oxide glasses at room temperature, it gave a median 0.8 of the measured value, and 0.65 to 1.1 for eight in ten. About a quarter of those were measured as diffusivities, which we multiplied by our own heat capacities. For 19 oxide and nitride films the median was 0.8 too, but that range was 0.5 to 1.6, and it predicted the changes between one laboratory's films no better than assuming none. In–Zn and In–Ga–Zn oxides read 0.45 to 0.75, and no oxide of Hf or Zr could be checked. Other temperatures are nearly unchecked, and the cold values can be much lower still, as Si₃N₄'s was at 100 K.", "cautions": ["Some of these results are doubtful; see the notes after them."], "at_300_k_w_per_m_k": 0.86, "along_x_y_and_z_at_300_k_w_per_m_k": [0.755, 0.906, 0.918], "by_temperature_w_per_m_k": {"100 K": 0.41, "150 K": 0.575, "200 K": 0.698, "250 K": 0.79, "300 K": 0.86, "400 K": 0.958, "500 K": 1.02, "600 K": 1.06}, "notes_on_the_results": {"cautions": ["In this cell, some interpolated modes away from Γ are imaginary, and are left out."]}}, "dielectric_response": {"method": "Perturbation theory in r²SCAN+rVV10 by our DFT code, on a shifted 2×2×2 mesh, with the ions' part from the harmonic modes at Γ. One soft mode can dominate that part in a cell.", "known_error": "These weren't themselves checked against measurements. In 356 oxide cells both constants were a median 2% above those of a method in VASP, whose static constant erred by about 25% against measured oxides. That one was 1.6 to 1.8 times too high for five of nine films with much La or Zr, and only 0.4 to 0.6 of the four highest measured constants, those of Nb₂O₅, SrTa₂O₆, LaLuO₃ and a bismuth borate.", "electronic_dielectric_constant": 2.39, "static_dielectric_constant": 9.5, "mean_born_charges_e": {"B": 2.08, "Li": 1.05, "O": -1.55}}, "notes_on_the_results": {"caution": ["In this cell, as last relaxed in r²SCAN+rVV10 by our DFT code, boron has only two neighbours within 2 Å at 1 of 26 sites. The learned potential's fast quench often leaves such atoms, which a real glass needn't have. In r²SCAN+rVV10, cells with them typically have a harmonic mode at 1,800 to 2,100 cm⁻¹, which cells without them lack."]}, "run_times": ["r²SCAN+rVV10 relaxation, perturbation theory with a field and Allen–Feldman sums in our DFT code (101 atoms): 293 s on 16 vCPUs (AMD EPYC)."]}